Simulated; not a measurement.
{"formula": "Sc3CoSn", "space_group": "P6_3/mmc", "property": "Bader charges", "method": {"name": "r²SCAN, with Bader's analysis of the density", "program": "our DFT code", "known_error": "In our tests on over 100 crystals, our DFT code's and VASP's mean charges of an element differed by 0.01 e in the median, and by about 0.3 e at most, in perchlorates, where our DFT code's match a calculation with all the electrons."}, "notes": ["A Bader charge is not an oxidation state: in a salt it's usually smaller, and in an alloy it also counts how the atoms share the space.", "Our own script averages the atoms' charges, and gives any maximum of the density on a bond between two like atoms of a non-metal or metalloid to those atoms.", "Electrons between the atoms, as in an electride, count as an atom's unless the density has a maximum there.", "The values leave out spin–orbit coupling.", "The remaining notes are on the crystal's structure and ground state.", "r²SCAN puts the magnetic metals Cr, Fe and Co too low in energy beside many of their compounds, so one that has been made can seem unstable, most of all where that element is among its competing phases."], "caution": "The crystal's structure or ground state is in some doubt; see the notes after the results.", "structure": {"cell": {"a": 6.898, "c": 5.07}, "sites": [["Sc", "6h", 0.8257, 0.6514, 0.25], ["Co", "2a", 0, 0, 0], ["Sn", "2c", "1/3", "2/3", 0.25]], "relaxed_in": "r²SCAN", "starting_structure": "a calculated one from the Alexandria database"}, "values": {"mean_charges_e": {"Sc": 1.34, "Co": -1.84, "Sn": -2.17}, "mean_basin_volumes_Å3": {"Sc": 13.3, "Co": 21.3, "Sn": 43.3}}, "ground_state": {"method": "r²SCAN", "program": "our DFT code", "energy_above_hull_meV_per_atom": 103, "magnetic_order": "antiferromagnetic"}, "notes_on_the_results": {"notes": ["The remaining notes are on the crystal's structure and ground state.", "DFT often gives a metal weak moments that the real one lacks, so this one's may not be real."]}, "run_times": {"this_property": ["Our DFT code, r²SCAN single point with Bader charges, 2 runs (10 atoms, 490 k-points, spin-polarised): 37 to 39 s each on 16 vCPUs."]}}